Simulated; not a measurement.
{"formula": "Ba6AgIn5", "space_group": "Cmmm", "property": "optical response and colour of a metal", "method": {"name": "r²SCAN", "program": "dft", "known_error": "In our tests on 21 metals, its reflectance near 633 nm missed the measured one by 4 percentage points in the median, but by 19 to 28 in copper, TiN and AuAl₂, and in an earlier test by 38 in VN."}, "notes": ["The spectrum is that of independent particles, without local fields or spin–orbit coupling. The free electrons' damping isn't calculated, but taken as 0.1 eV. The transitions between bands are smeared by 0.1 eV, and their lifetimes, which would smooth peaks and dips, are left out.", "A reflectance is a flat surface's at normal incidence, and the colour is that of its mirror reflection in daylight. They and ε are means over polarisations. The film is free-standing and has that mean ε, and the sunlight is AM1.5G. The sphere is far smaller than the wavelength, and a value for a range is a mean over photon energy.", "The lowest plasmon is taken as the first energy at which ε₁ rises through zero with an ε₂ under 2, or under 5 if that zero is sharp. The strongest peak of energy loss can lie far higher. Over 8 eV ε₁ often grazes zero, so the plasmon can be many eV wide, and another zero could have counted. Its energy hasn't been tested against measurement."], "structure": {"cell": {"a": 5.926, "b": 17.963, "c": 8.57}, "sites": [["Ba", "4k", 0, 0, 0.2439], ["Ba", "8n", 0, 0.3388, 0.25], ["Ag", "2b", 0.5, 0, 0], ["In", "2c", 0.5, 0, 0.5], ["In", "4i", 0, 0.1798, 0], ["In", "4j", 0, 0.1692, 0.5]], "relaxed_in": "r²SCAN", "starting_structure": "a calculated one from the Alexandria database"}, "values": {"unscreened_plasma_energy_of_free_electrons_eV": 3.11, "polarisation_of_plasmon_and_onset": "none, as they are those of the mean ε", "lowest_plasmon_eV": 9.07, "interband_onset_eV": null, "reflectance_percent": {"450 nm": 58, "550 nm": 62, "633 nm": 61, "650 nm": 61}, "permittivity_at_633_nm": {"ε1": -7.6, "ε2": 15}, "interband_ε2": {"0.5 eV": 60, "0.75 eV": 33, "1 eV": 23, "1.25 eV": 22, "1.5 eV": 18, "2 eV": 14, "3 eV": 4.8, "5 eV": 3.6}, "plasmonic_quality_−ε1/ε2_at_633_nm": 0.51, "colour_CIELAB": {"L*": 82, "a*": -1, "b*": 3, "C*": 4}, "sunlight_absorbed_by_an_opaque_piece_percent": 39, "daylight_through_a_10_nm_film_percent": 35, "width_of_hyperbolic_range_eV": 0.0, "absorption_of_a_small_sphere_in_water_um2_per_um3": {"400 to 700 nm": 32, "700 to 1350 nm": 6.9}, "mean_interband_ε2_from_800_to_2500_nm": 28}, "ground_state": {"method": "r²SCAN", "program": "dft", "energy_above_hull_meV_per_atom": 54, "magnetic_order": "none"}, "notes_on_the_results": {"notes": ["The free electrons' plasma energy is 3.11 eV (3.2 along a, 3.1 along b and 3.1 along c). With the transitions between bands, the lowest plasmon lies at 9.07 eV, where the mean ε₁ rises through zero and ε₂, with the free electrons' part, is 0.62.", "Up to 8 eV, the mean ε₂ of the transitions between bands has a local peak of 5.2 at 4.3 eV. It is already over 1 at 0.3 eV, the lowest energy that is looked at, so no onset is given. A clear window, in which it stays under 1 just above the plasmon, is looked for only where the plasmon lies under 5 eV.", "At 633 nm, depending on the polarisation, it reflects 64% along a, 59% along b and 61% along c, a contrast of 5 points.", "Between 0.5 and 5 eV, a small sphere of it in water absorbs with its most prominent peak at 3.76 eV, where its cross-section for each volume is 81 μm² per μm³ and ε is −1.7 + 3.7i for the polarisation that absorbs most. By 5 eV that cross-section has risen further, to 118. The sphere's plasmon needs ε₁ near −3.5 and a small ε₂.", "From 3.99 eV to 4.19 eV, ε₁ is negative for one polarisation and positive for another. But to count as hyperbolic it has to be larger in size than ε₂ in both, and no such range is 0.05 eV wide. Within that stretch it comes nearest at 4.08 eV, where ε is −0.10 + 4.3i along a, −0.88 + 5.0i along b and 0.36 + 4.6i along c."]}, "run_times": {"this_property": ["r²SCAN single point with independent-particle optics (12 atoms, 144 k-points, 223 bands, k·p interpolation between the k-points): 3.2 min on 4 vCPUs (AMD EPYC)."]}}